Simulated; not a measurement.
{"formula": "VMn5Al4", "space_group": "P4/mmm", "property": "relaxed structure and formation energy", "method": {"name": "r²SCAN", "program": "dft", "known_error": "On magnetic metals in our tests, it missed measured formation enthalpies by 0.08 eV per atom and volumes by 2% on average. Its competing phases and elements may have used any of our builds. Put on one zero, their energies agreed within 0.13 meV per atom in nine of ten, but about one magnetic run in fifty ended in another state."}, "notes": ["A learned potential took the relaxation's first steps, and DFT finished it. No distortion of lower symmetry was looked for, except any that an order of spins or orbitals brings, so the crystal may be unstable against one.", "The hull is built from a list of measured and predicted phases of these elements, in the same method. Most of those were relaxed by a learned potential and then loosely by DFT, which in a few left the potential's cell as it was.", "In our tests the cohesive energies of 22 transition metals missed by 0.4 eV per atom on average, and a compound carries its elements' errors in proportion.", "The states at the Fermi level are averaged over about 0.1 eV.", "A label such as Mn1 counts that element's sites, in the structure's order.", "The formation energy is relative to bcc V, antiferromagnetic δ-Mn (lower in r²SCAN than its usual form) and fcc Al.", "Our list of phases has no other structure of this formula, so none was compared.", "r²SCAN can give a metal moments that are too large, or that the real one lacks, and can choose the wrong order.", "r²SCAN's large moments on Mn made several metals' volumes over 5% too large in our tests."], "values": {"formation_energy_eV_per_atom": -0.287, "energy_above_hull_meV_per_atom": 51, "cohesive_energy_eV_per_atom": 3.81, "band_gap_eV": 0.0, "states_at_fermi_level_per_eV_per_atom": 0.47, "unenhanced_sommerfeld_coefficient_mJ_per_K2_per_mol_of_atoms": 1.1, "density_g_per_cm3": 5.14, "volume_Å3_per_atom": 14.01, "magnetic_order": "ferrimagnetic", "kind_of_order_is_decided_in_this_method": true, "net_moment_μB_per_formula_unit": 14.23, "dimensions_of_bonding": 3, "is_polar": false, "nearest_neighbours_Å": {"V–Mn": 2.6, "Mn–Al": 2.63}, "neighbours": {"V": "8 Mn at 2.60 Å, 2 Al at 2.94 Å and 4 V at 3.07 Å", "Mn1": "8 Al at 2.63 Å and 6 Mn (2 at 2.97 and 4 at 3.07 Å)", "Mn2": "4 V at 2.60 Å, 4 Al at 2.65 Å and 6 Mn (1 at 2.85, 1 at 3.04 and 4 at 3.07 Å)", "Mn3": "8 Al (4 at 2.63 and 4 at 2.65 Å) and 6 Mn (1 at 2.97, 1 at 3.04 and 4 at 3.07 Å)", "Al1": "8 Mn at 2.65 Å, 1 V at 2.94 Å and 5 Al (1 at 3.00 and 4 at 3.07 Å)", "Al2": "8 Mn at 2.63 Å and 6 Al (1 at 2.97, 1 at 3.00 and 4 at 3.07 Å)"}, "lowest_mixture_of_other_formulas": [{"formula": "MnAl", "space_group": "P4/mmm", "share_of_atoms": 0.6, "formation_energy_eV_per_atom": -0.324, "structure_is_from": "the Materials Project"}, {"formula": "Mn2VAl", "space_group": "Fm-3m", "share_of_atoms": 0.4, "formation_energy_eV_per_atom": -0.359, "structure_is_from": "the Materials Project"}], "energy_above_that_mixture_meV_per_atom": 51}, "structure": {"cell": {"a": 3.071, "c": 14.857}, "sites": [["V", "1a", 0, 0, 0], ["Mn", "1d", 0.5, 0.5, 0.5], ["Mn", "2h", 0.5, 0.5, 0.0958], ["Mn", "2h", 0.5, 0.5, 0.3001], ["Al", "2g", 0, 0, 0.198], ["Al", "2g", 0, 0, 0.4001]], "relaxed_in": "r²SCAN", "before_relaxation": {"source": "a calculated one from the Alexandria database", "space_group": "P4/mmm", "cell": {"a": 2.894, "c": 15.056}, "sites": [["V", "1a", 0, 0, 0], ["Mn", "1d", 0.5, 0.5, 0.5], ["Mn", "2h", 0.5, 0.5, 0.0919], ["Mn", "2h", 0.5, 0.5, 0.2944], ["Al", "2g", 0, 0, 0.1904], ["Al", "2g", 0, 0, 0.3978]]}}, "run_times": {"relaxation_and_ground_state": ["The learned potential PET-OMat, first guess at the structure, which DFT may not use (10 atoms): 13 s on 4 vCPUs (AMD EPYC).", "r²SCAN single point (10 atoms, 64 k-points, spin-polarised): 20 s on 4 vCPUs (AMD EPYC).", "r²SCAN relaxation, 3 runs (spin-polarised): from 18 s (10 atoms, 324 k-points, 8 steps) to 38 s (20 atoms, 144 k-points, 10 steps) on 16 vCPUs (AMD EPYC), summing to 83 s.", "r²SCAN single point, 19 runs (10 atoms, spin-polarised, light settings): from 12 s to 51 s (both of those: 324 k-points) on 4 vCPUs (AMD EPYC), summing to 7.2 min.", "r²SCAN single point, 18 runs (spin-polarised): from 11 s to 25 s (both of those: 20 atoms, 200 k-points, light settings) on 16 vCPUs (AMD EPYC), summing to 5.1 min.", "r²SCAN single point with band energies (10 atoms, 676 k-points, bands at 162 k-points, spin-polarised): 20 s on 16 vCPUs (AMD EPYC).", "Together these used 2.3 vCPU-hours."]}}